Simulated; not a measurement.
{"formula": "Ba2RhO4", "space_group": "I4_1/acd", "property": "magnetic ground state among collinear orders", "method": {"name": "r²SCAN", "program": "dft", "known_error": "On oxides and halides that come out as metals without a U in our tests, it told rightly whether a magnet has a net moment or is an antiferromagnet in 25 of 44, and gave moments to 32 of 38 that have no magnetic order. Its competing phases and elements may have used any of our builds. Put on one zero, their energies agreed within 0.13 meV per atom in nine of ten, but about one magnetic run in fifty ended in another state."}, "notes": ["The moments are spins alone, and a site's is that within a sphere whose radius is about 0.4 of its atom's shortest bond. That holds only a third to three quarters of a 4d or 5d ion's spin.", "A label such as O1 counts that element's sites, in the structure's order.", "Without a U, r²SCAN can turn an insulating oxide or halide with moments into a metal.", "r²SCAN can give a metal moments that are too large, or that the real one lacks, and can choose the wrong order."], "caution": "Some of these results are doubtful; see the notes after them.", "values": {"magnetic_order": "ferromagnetic", "kind_of_order_is_decided_in_this_method": false, "net_moment_μB_per_formula_unit": 1.0, "magnetisation_T": 0.11, "site_moments_μB": {"Rh": 0.51, "O1": 0.05, "O2": 0.13}, "spin_polarisation_at_fermi_level_percent": -84, "list_of_orders": [{"order": "parallel spins", "energy_meV_per_magnetic_atom": 0}, {"order": "spins opposed in none of the Rh–Rh pairs at 4.00 Å and half at 7.25 Å", "energy_meV_per_magnetic_atom": 0.4}, {"order": "spins opposed in none of the Rh–Rh pairs at 4.00 Å and all at 7.25 Å", "energy_meV_per_magnetic_atom": 0.9}, {"order": "spins opposed in half of the Rh–Rh pairs at 4.00 Å and half at 7.25 Å (0.3 μB on Rh)", "energy_meV_per_magnetic_atom": 13.0}]}, "structure": {"origin_choice": 2, "cell": {"a": 5.66, "c": 26.705}, "sites": [["Ba", "16d", 0, 0.25, 0.0527], ["Rh", "8a", 0, 0.25, 0.375], ["O", "16d", 0, 0.25, 0.2983], ["O", "16f", 0.2351, 0.4851, 0.125]], "relaxed_in": "r²SCAN", "starting_structure": "a calculated one from the Alexandria database"}, "ground_state": {"method": "r²SCAN", "program": "dft", "energy_above_hull_meV_per_atom": 10}, "notes_on_the_results": {"notes": ["By their coarse meshes of k-points, the list's energies can be several meV off.", "The polarisation is averaged over about 0.1 eV, and is negative since it favours the minority spin.", "The magnetic order is undecided, since the lowest states are too close to rank with confidence. One of them has opposed spins and no net moment, and the values are for another. The pairs that O bridges at over 140° are Rh–O–Rh at 4.00 Å (173°).", "This is the lowest state found from 11 collinear starts. The list's distances and energies, per Rh, are from rougher runs with fewer k-points, on the structure relaxed from parallel spins. With the two compared states relaxed and with the full k-points, the best other state lies within 0.1 meV per Rh of it. The list leaves out the state without moments, which lies at +34.", "The Rh ions lie on a symmetry axis and, by a rough count from the net moment, may have their d level partly filled. Uniform strains that split it led to no clearly lower state, but no run started from a Jahn–Teller distortion that alternates from ion to ion. So r²SCAN could have missed a gap that needs such a distortion, or an order of the orbitals or charges.", "The majority spin has a gap of 0.12 eV, with the Fermi level within 0.05 eV of its lower edge.", "The ground state leaves out spin–orbit coupling, which is strong on Rh, and can change or remove the moments, and with them the order and any gap."]}}